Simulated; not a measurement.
{"formula": "Sr3Lu2O6", "space_group": "I4/mmm", "property": "surface energy and band edges", "of": {"face": "(1 0 1)", "termination": "O, with Lu at 0.08 Å beneath it as cut"}, "method": {"name": "r²SCAN on a slab, with HSE06 for the band edges that are marked so", "program": "dft", "known_error": "In our tests on ten faces, ionisation energies were on average 0.4 eV off in HSE06 and 0.8 in r²SCAN, and up to 1.1 and 1.7 too low (MgO), and seven faces' affinities 0.3 and 0.4 eV off on average, and up to 0.9 and 1.2; the surface energy is untested."}, "notes": ["The band edges are the crystal's own, and leave out the face's states in the gap.", "The cut breaks 18.4 Sr–O (2.67 to 3.01 Å) and 4.6 Lu–O (2.15 Å) bonds per nm², for the two new faces together.", "The slab is bare and stoichiometric. A learned potential (PET-OMat) chose its cut and starting positions, from which r²SCAN relaxed it, with its middle held. A reconstruction may have been missed.", "The remaining notes are on the crystal's structure and ground state.", "The gap in r²SCAN is typically 20 to 30% too narrow, by our tests."], "caution": "Some of these results are doubtful; see the notes after them.", "structure": {"cell": {"a": 4.215, "c": 20.238}, "sites": [["Sr", "2a", 0, 0, 0], ["Sr", "4e", 0, 0, 0.1819], ["Lu", "4e", 0, 0, 0.3996], ["O", "4e", 0, 0, 0.2982], ["O", "8g", 0, 0.5, 0.0806]], "relaxed_in": "r²SCAN", "starting_structure": "a guess, made by putting other elements into a structure that a learned potential had relaxed, and scaling its cell", "slab": {"atoms": 55, "thickness_A": 20.6, "surface_cell": {"a": 4.22, "b": 10.55, "gamma": 101.5}}}, "values": {"surface_energy_J_per_m2": null, "ionisation_energy_eV": 4.15, "electron_affinity_eV": 1.01, "ionisation_energy_hse06_eV": 4.96, "electron_affinity_hse06_eV": 0.72, "gap_at_face_eV": 2.91, "empty_surface_states_below_conduction_bottom_eV": 0.23, "tensile_surface_stress_averaged_over_directions_N_per_m": 0.6, "outer_atoms_move_out_from_slab_middle_A": {"O": -0.05}}, "ground_state": {"method": "r²SCAN", "program": "dft", "energy_above_hull_meV_per_atom": 125, "magnetic_order": "none"}, "notes_on_the_results": {"notes": ["Relaxed in a learned potential, the crystal would itself distort in this face's cell. That may have lowered the surface energy by up to 0.09 J/m², so it isn't given as a value. The slab's free planes may have distorted too, so its other values are less sure.", "The lowest of the face's empty states lies only 1.24 eV under the vacuum level, and so may reach well outside the face.", "The surface stress isn't converged with thickness: a thinner slab gives 1.3 N/m."]}, "run_times": {"this_property": ["The learned potential PET-OMat, first guess at the structure, which DFT may not use (11 atoms): 9 s on 4 vCPUs (AMD EPYC).", "The learned potential PET-OMat, screening and relaxations of candidate slabs, 3 runs (at most 128 atoms): from 60 s (1 face) to 12 min (13 faces) on 16 vCPUs (AMD EPYC), summing to 14 min.", "r²SCAN relaxation in a fixed cell, 5 runs (cell with vacuum): from 24 s (22 atoms, 16 k-points, 8 steps) to 69 s (55 atoms, 8 k-points, 10 steps) on 16 vCPUs (AMD EPYC), summing to 3.1 min.", "r²SCAN single point, 7 runs: from 10 s (11 atoms, 60 k-points) to 56 s (33 atoms, 10 k-points, cell with vacuum) on 4 vCPUs (AMD EPYC), summing to 3.2 min.", "r²SCAN single point, 3 runs (cell with vacuum): from 15 s (22 atoms, 25 k-points) to 31 s (55 atoms, 10 k-points) on 16 vCPUs (AMD EPYC), summing to 72 s.", "r²SCAN single point with band energies, 2 runs (55 atoms, 10 k-points, bands at 24 k-points, cell with vacuum): 54 to 59 s each on 16 vCPUs (AMD EPYC).", "r²SCAN single point with band energies, 2 runs (11 atoms, bands at 1 k-point): 6 s (25 k-points) and 7 s (49 k-points) on 4 vCPUs (AMD EPYC).", "HSE06 single point with band energies (11 atoms, 25 k-points, bands at 3 k-points): 6 s on 16 vCPUs (AMD EPYC).", "HSE06 single point, 2 runs (33 atoms, cell with vacuum): 39 s (3 k-points) and 64 s (9 k-points) on 16 vCPUs (AMD EPYC).", "Together these used 6.2 vCPU-hours.", "These runs were for 3 cuts of its faces together."]}}